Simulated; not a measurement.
{"fragment": "cyclo[CH(SiI3)CHCHCHCH]", "formula": "SiC5H5I3", "face": "NiSi₂(111)", "about": "Part of a network of reactions for the thermal atomic layer deposition of NiSi2 on itself. The slab was cut from the crystal at rev-vdW-DF2's lattice (a = 5.437 Å), and is 10.9 Å thick, with its lowest 50% of atoms held and Si outermost. In rev-vdW-DF2 it had the lowest surface energy of 18 endings of 9 low-index faces that aren't polar, each in its smallest cell, at chemical potentials midway between those of the film's equilibria with its two neighbouring solids. In rev-vdW-DF2's tests of this slab with Cl, CO and an adatom, a finer k-mesh than the energies' moved an energy of adsorption by up to 0.02 eV (2.5%), a wider cell (where the site was the same) by 0.009 eV (1.1%), and more held layers by 0.01 eV (1.2%), where the percentages are of those energies' mean size.", "method": "Plane-wave PAW DFT. rev-vdW-DF2 made the structures and vibrations, from starts that learned potentials proposed, and r²SCAN+rVV10, optB88-vdW and RPBE are single points on those structures. optB88-vdW is close kin to rev-vdW-DF2, so their agreement shows little, and RPBE has no dispersion, so it binds large fragments too weakly. A star marks what is adsorbed. Each fragment is alone in its cell on a clean face, where a film that grows is crowded and rough. Energies are electronic, with no zero-point energy unless they say so. The slab is Ni36Si72, with its lowest 54 atoms held, in a cell of 1.15 nm² by 30 Å, with a dipole correction. Its k-mesh is 2×2 shifted for structures and 3×3 shifted for energies, which are extrapolated from a Gaussian smearing of 0.2 eV. Each energy had a search for lower electronic states. rev-vdW-DF2's also tested for a magnet, and the other methods have spin only where it found one. Free molecules and solids were relaxed in rev-vdW-DF2 too, in cells and meshes of their own, and each method has one cutoff for them and the slab. Atoms count as bonded within 1.22 times the sum of their covalent radii plus 0.1 Å, and hollows of different stacking aren't told apart. Wavenumbers are with the slab held still, so by the reduced mass the stretch of a bond to one of its atoms is too low, by up to about half where that atom is much the lighter.", "search": "The learned potential PET-MAD relaxed 112 starts, which were made by bringing the free molecule down onto the face, so a form that lies behind a barrier isn't among them. It then tried 96 changes to the lowest. Another learned potential relaxed 144 more starts. DFT relaxed 3 of the proposed structures.", "known_errors": ["Against 9 binding energies of H, O and small molecules on Ru, Rh and Ir, derived from measurements, the mean absolute error was 0.33 eV (29% of the mean size) in rev-vdW-DF2, 0.49 (43%) in r²SCAN+rVV10, 0.33 (29%) in optB88-vdW and 0.29 (25%) in RPBE. In rev-vdW-DF2, all of them were too strong. RPBE's error is mostly that of NH₃ and two alkanes, which it binds too weakly or not at all. In rev-vdW-DF2, 7 differences between them of over 0.2 eV (0.61 on average) were 25% off, and 100% had the right sign. So rev-vdW-DF2 missed our pass mark (0.2 eV and 25%, with differences under 50% off and 85% right in sign). Trends between faces are barely tested. No measured case had a halogen, a precursor or a large ligand, or was on Mo or a compound.", "A random 75 early fragments were searched again, about three times as hard and from another seed. In rev-vdW-DF2 that found a state over 0.1 eV lower (3% of a mean formation energy) in 6 of them, by at most 0.8 eV. The larger ones among them had had about 50 to 65 starts on PET-MAD, where later ones have 112."], "adsorption_energy_eV": {"reaction": "cyclo[CH(SiI3)CHCHCHCH](g) → cyclo[CH(SiI3)CHCHCHCH]*", "rev-vdW-DF2": -1.69, "r²SCAN+rVV10": -1.84, "optB88-vdW": -1.8, "RPBE": -0.12, "range": "1.72 eV, 126% of their mean size (0.15 eV without RPBE)", "signs": "agree"}, "formation_energy_eV": {"reaction": "3 HI(g) + SiH4(g) + 5 CH4(g) → cyclo[CH(SiI3)CHCHCHCH]* + 11 H2(g)", "rev-vdW-DF2": 2.12, "r²SCAN+rVV10": 2.65, "optB88-vdW": 1.91, "RPBE": 4.75, "range": "2.84 eV, 99% of their mean size (0.74 eV without RPBE)", "signs": "agree"}, "desorption": {"about": "Whole, by detailed balance with an ideal gas, assuming that every collision sticks with no barrier, on 15 sites a nm². It may react sooner. The adsorbate's atoms vibrate harmonically on a rigid slab, with imaginary modes and those under 50 cm⁻¹ raised to that, which understates the entropy of what is loosely bound.", "°C": [200, 300, 400], "rev-vdW-DF2_zero_point_change_on_adsorbing_eV": 0.02, "free_energy_of_adsorption_at_10_Pa_eV": {"rev-vdW-DF2": [-0.09, 0.24, 0.56], "r²SCAN+rVV10": [-0.24, 0.09, 0.41], "optB88-vdW": [-0.2, 0.12, 0.45]}, "log10_rate_constant_per_s": {"rev-vdW-DF2": [2.6, 5.6, 7.7], "r²SCAN+rVV10": [1.0, 4.3, 6.6], "optB88-vdW": [1.4, 4.6, 6.8], "range": [1.6, 1.3, 1.1]}, "unbound_at_this_structure_or_too_weakly_bound_for_a_rate_in": ["RPBE"]}, "in_rev-vdW-DF2": {"bonded": "C to 1 Si (×2)", "bonds_to_the_slab_Å": {"C7–Si(s)": [2.02], "C13–Si(s)": [2.02]}, "own_bonds_Å": {"I1–Si2": 2.47, "Si2–I3": 2.48, "Si2–I4": 2.45, "Si2–C5": 1.9, "C5–C7": 1.54, "C7–C9": 1.49, "C9–C11": 1.36, "C5–C13": 1.54, "C11–C13": 1.49}, "bader_charge_e": -1.0, "bader_charges_e": {"I1": -0.46, "Si2": 1.94, "I3": -0.46, "I4": -0.46, "C5": -0.65, "C7": -0.5, "C9": -0.04, "C11": -0.04, "C13": -0.5}, "work_function_eV": {"clean": 4.74, "with_it": 4.61}, "largest_move_of_a_slab_atom_Å": 0.18, "wavenumbers_cm-1": "10 16 17 42 45 47 78 80 120 128 171 229 248 299 325 389 395 496 617 705 742 758 773 883 898 906 970 1000 1023 1063 1086 1126 1128 1195 1238 1313 1528 2765 2944 2945 3087 3105", "poses_and_their_eV_above_it_on_the_structures_mesh": [["C to 1 Si (×2)", 0.0], ["C to 1 Si (×2)", 0.16]], "structure_Å": "I1 0.00 0.00 3.71; Si2 -0.22 -2.46 3.78; I3 2.04 -3.46 3.66; I4 -1.36 -3.16 5.84; C5 -1.13 -2.98 2.19; H6 -0.41 -2.56 1.45; C7 -1.31 -4.50 2.04; H8 -0.59 -5.12 2.61; C9 -2.74 -4.69 2.44; H10 -3.17 -5.67 2.66; C11 -3.41 -3.51 2.44; H12 -4.48 -3.40 2.66; C13 -2.54 -2.38 2.05; H14 -2.72 -1.44 2.61; Si(s) -0.98 -5.01 0.11; Si(s) -2.81 -1.85 0.11"}, "run_times": ["a search for a fragment's poses with the learned potential PET-MAD (122 atoms): 1,212 s on 16 vCPUs (AMD EPYC).", "relaxations with a learned potential, and not DFT (122 atoms): 28 s on one shared H100.", "rev-vdW-DF2 relaxation of a slab, 4 runs (108 to 122 atoms): 33 to 146 s each on 16 vCPUs (AMD EPYC).", "rev-vdW-DF2 single point on a slab, with a search for lower electronic states, 3 runs (108 to 122 atoms): 26 to 520 s each on 16 vCPUs (AMD EPYC).", "r²SCAN+rVV10 single point on a slab, with a search for lower electronic states, 2 runs (108 to 122 atoms): 154 to 181 s each on 16 vCPUs (AMD EPYC).", "optB88-vdW single point on a slab, with a search for lower electronic states, 2 runs (108 to 122 atoms): 47 to 63 s each on 16 vCPUs (AMD EPYC).", "RPBE single point on a slab, with a search for lower electronic states, 2 runs (108 to 122 atoms): 34 to 54 s each on 16 vCPUs (AMD EPYC).", "rev-vdW-DF2 force constants of an adsorbate by finite differences in the DFT code, 3 runs (122 atoms): 510 to 1,144 s each on 16 vCPUs (AMD EPYC, Intel Xeon)."]}